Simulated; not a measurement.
{"formula": "Ce2Ir5B2", "space_group": "R-3m", "property": "magnetic moments under pressure", "method": {"name": "r²SCAN, from cells of slightly less and more volume with the shape and atoms relaxed, at 0 K", "program": "dft", "known_error": "In our tests of r²SCAN on three strongly magnetic metals, the net moment's fall with pressure was within 12% of the measured one in two of them, but three times too small in YFe₂, and in 29 crystals whose d ln m/d ln V was 1 or more, another meta-GGA found no magnetic order in half, and typically differed by a factor of two in the rest."}, "notes": ["The values leave out spin–orbit coupling.", "The remaining notes are on the crystal's structure and ground state.", "r²SCAN leaves the 4f electron of trivalent Ce at the Fermi level, which can make an insulator a metal. A partly filled 4f shell has several states in r²SCAN, and a calculation can end in one that is up to 0.1 eV per atom above the lowest.", "r²SCAN can give a metal moments that are too large, or that the real one lacks, and can choose the wrong order."], "caution": "The crystal's structure or ground state is in some doubt; see the notes after the results.", "values": {"log_moment_slope_with_log_volume": 6.06, "hydrostatic_bulk_modulus_GPa": 225}, "structure": {"cell": {"a": 5.492, "c": 31.444}, "sites": [["Ce", "6c", 0, 0, 0.3476], ["Ce", "6c", 0, 0, 0.4499], ["Ir", "3a", 0, 0, 0], ["Ir", "9d", 0.5, 0, 0.5], ["Ir", "18h", 0.164, 0.836, 0.929], ["B", "6c", 0, 0, 0.1177], ["B", "6c", 0, 0, 0.2167]], "relaxed_in": "r²SCAN", "starting_structure": "a measured one from the Crystallography Open Database"}, "ground_state": {"method": "r²SCAN", "program": "dft", "energy_above_hull_meV_per_atom": 0, "magnetic_order": "ferromagnetic", "kind_of_order_is_decided_in_this_method": false}, "notes_on_the_results": {"notes": ["With 2% less and more volume (steps of 0.02 in ln V), and the shape and atoms relaxed, in the same magnetic order, the pressure changes by +4.73 and −4.26 GPa, which is a bulk modulus of 225 GPa. Each 1% of volume changes a by 0.34% and c by 0.32%.", "The integral of the spin density's size, which is 0.13 μB per atom, changes by −11.43% when squeezed and by +12.80% when stretched, so d ln m/d ln V is 6.06. The net moment changes by −0.079 and +0.084 μB per formula unit.", "The remaining notes are on the crystal's structure and ground state.", "The magnetic order is undecided, since the lowest states are too close to rank with confidence."]}, "run_times": {"this_property": ["r²SCAN relaxation in a fixed cell, 5 runs (18 atoms, 392 k-points, spin-polarised): from 2.3 min (3 steps) to 5.3 min (5 steps) on 16 vCPUs (AMD EPYC), summing to 18 min."]}}